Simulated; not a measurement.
{"formula": "C18H10Cl6N4", "space_group": "C2/c", "property": "relaxed structure and formation energy", "method": {"name": "r²SCAN+rVV10", "program": "dft", "known_error": "On molecular and organic crystals with hydrogen in our tests, none with a Hubbard U, it put 14 formation energies 0.1 eV per atom below their measured enthalpies, and made volumes 5% too small, on average. Its competing phases and elements may have used any of our builds. Put on one zero, their energies agreed within 0.13 meV per atom in nine of ten, but about one magnetic run in fifty ended in another state."}, "notes": ["The hull is built from a list of measured and predicted phases of these elements, in the same method. Most of those were relaxed by a learned potential and then loosely by DFT, which in a few left the potential's cell as it was.", "The formation energy leaves out zero-point energy, which matters with so much hydrogen.", "The cohesive energy is relative to free atoms, and not to free molecules.", "An organic compound can lie far above the hull and still keep, since its bonds change only over high barriers.", "The groups are judged by their atoms' distances, and leave out bonds to metals.", "A label such as C1 counts that element's sites, in the structure's order.", "The formation energy is relative to graphite, H₂ molecules, N₂ molecules and Cl₂ molecules.", "Our list of phases has no other structure of this formula, so none was compared."], "caution": "Some of these results are doubtful; see the notes after them.", "structure": {"cell": {"a": 18.112, "b": 5.519, "c": 18.988, "beta": 98.38}, "sites": [["C", "8f", 0.0002, 0.179, 0.4444], ["C", "8f", 0.0507, 0.3355, 0.3501], ["C", "8f", 0.0547, 0.007, 0.9542], ["C", "8f", 0.0565, 0.1865, 0.0078], ["C", "8f", 0.1069, 0.1659, 0.3553], ["C", "8f", 0.1101, 0.0129, 0.9086], ["C", "8f", 0.1403, 0.331, 0.6548], ["C", "8f", 0.1603, 0.3618, 0.9734], ["C", "8f", 0.1643, 0.1972, 0.9196], ["H", "8f", 0.047, 0.4757, 0.3096], ["H", "8f", 0.1037, 0.4395, 0.6163], ["H", "8f", 0.1481, 0.17, 0.3194], ["H", "8f", 0.2009, 0.5072, 0.9833], ["H", "8f", 0.2077, 0.2091, 0.8861], ["N", "8f", 0.0017, 0.3444, 0.1063], ["N", "8f", 0.1079, 0.3589, 0.0168], ["Cl", "8f", 0.0844, 0.1536, 0.7041], ["Cl", "8f", 0.1961, 0.1445, 0.6074], ["Cl", "8f", 0.1975, 0.4681, 0.2119]], "relaxed_in": "r²SCAN+rVV10", "before_relaxation": {"source": "a measured one from the Crystallography Open Database", "space_group": "C2/c", "cell": {"a": 18.436, "b": 5.612, "c": 19.241, "beta": 97.22}, "sites": [["C", "8f", 0.0005, 0.1742, 0.4445], ["C", "8f", 0.0508, 0.3245, 0.3508], ["C", "8f", 0.0544, 0.008, 0.954], ["C", "8f", 0.0561, 0.1827, 0.0076], ["C", "8f", 0.1056, 0.1599, 0.3555], ["C", "8f", 0.1088, 0.0148, 0.9085], ["C", "8f", 0.1389, 0.3375, 0.6544], ["C", "8f", 0.1581, 0.3549, 0.9727], ["C", "8f", 0.1618, 0.196, 0.9193], ["H", "8f", 0.0484, 0.455, 0.3156], ["H", "8f", 0.1088, 0.432, 0.6225], ["H", "8f", 0.1433, 0.163, 0.3246], ["H", "8f", 0.1872, 0.493, 0.9805], ["H", "8f", 0.1996, 0.206, 0.8915], ["N", "8f", 0.0016, 0.3366, 0.1056], ["N", "8f", 0.1064, 0.3519, 0.0166], ["Cl", "8f", 0.0828, 0.1655, 0.7018], ["Cl", "8f", 0.1938, 0.1525, 0.6085], ["Cl", "8f", 0.195, 0.4742, 0.211]]}}, "values": {"formation_energy_eV_per_atom": -0.04, "energy_above_hull_meV_per_atom": 277, "cohesive_energy_eV_per_atom": 5.02, "band_gap_eV": 1.57, "gap_is_direct": true, "least_direct_gap_eV": 1.57, "density_g_per_cm3": 1.75, "volume_Å3_per_atom": 12.35, "magnetic_order": "none", "covalent_groups_of_non_metals_per_formula_unit": {"C16H8N4": 1, "CHCl3": 2}, "dimensions_of_bonding": 0, "is_polar": false, "nearest_neighbours_Å": {"C–H": 1.08, "C–N": 1.32, "C–C": 1.38, "C–Cl": 1.77}, "neighbours": {"C1 and C4": "1 N at 1.32 Å and 2 C at 1.42 to 1.47 Å", "C2 and C8": "1 H at 1.09 Å, 1 N at 1.35 Å and 1 C at 1.38 Å (N–C–C 124°)", "C3 and C6": "3 C at 1.41 to 1.42 Å", "C5 and C9": "1 H at 1.08 Å and 2 C at 1.38 to 1.41 Å (C–C–C 118 to 119°)", "C7": "1 H at 1.09 Å and 3 Cl (1 at 1.77 and 2 at 1.78 Å)", "H1, H2, H3, H4 and H5": "1 C at 1.08 to 1.09 Å", "N1 and N2": "2 C at 1.32 to 1.35 Å (118° apart)", "Cl1, Cl2 and Cl3": "1 C at 1.77 to 1.78 Å"}, "lowest_mixture_of_other_formulas": [{"formula": "C", "share_of_atoms": 0.443}, {"formula": "NH4Cl", "space_group": "P-43m", "share_of_atoms": 0.395, "formation_energy_eV_per_atom": -0.706, "structure_is_from": "the Materials Project"}, {"formula": "C2Cl6", "space_group": "Pnma", "share_of_atoms": 0.123, "formation_energy_eV_per_atom": -0.301, "structure_is_from": "the Materials Project"}, {"formula": "N2", "space_group": "P4_2/mnm", "share_of_atoms": 0.04, "formation_energy_eV_per_atom": -0.047, "structure_is_from": "the Materials Project"}], "energy_above_that_mixture_meV_per_atom": 277}, "measured": ["Measured at 210 K: a = 18.436 Å, b = 5.612 Å, c = 19.241 Å and β = 97.22° (Brietzke et al., Dalton transactions, 2012; COD 7018185). The relaxed volume is 4.9% smaller. In the measured cell, the relaxed fractional coordinates put every atom but H within 0.09 Å of its measured place, and every H within 0.27 Å. A measured place of H is often rough, above all where it was found with X-rays, which hardly see H and put it too near the atom that it is bonded to."], "notes_on_the_results": {"notes": ["DFT reaches this structure both by itself and after a learned potential has taken the relaxation's first steps. No distortion of lower symmetry was looked for, except any that an order of spins or orbitals brings, so the crystal may be unstable against one.", "The strongest bonds, judged by their lengths, form separate C₁₆H₈N₄ and CHCl₃ groups, and the shortest contact between those is H–N at 2.18 Å. Between atoms other than H it is C–N at 3.11 Å.", "No moments survive from a start with parallel spins.", "The band gap is direct, at the zone-boundary point k = (0.5, 0.5, 0). Here k is in the reciprocal axes of the conventional cell.", "In our tests on crystals of molecules, so narrow a gap in r²SCAN+rVV10 was typically 25 to 40% narrower than HSE06's, which may itself be too narrow."]}, "run_times": {"relaxation_and_ground_state": ["The learned potential PET-MAD, first guess at the structure, which DFT may not use (76 atoms): 52 s on 4 vCPUs (AMD EPYC).", "r²SCAN+rVV10 single point, 2 runs (76 atoms, 15 k-points, spin-polarised): 12 to 32 s each on 16 vCPUs.", "r²SCAN+rVV10 relaxation, 3 runs (76 atoms): from 23 s (12 k-points, 9 steps) to 40 s (15 k-points, 11 steps) on 16 vCPUs (Intel Xeon), summing to 91 s.", "r²SCAN+rVV10 single point with band energies, 3 runs (76 atoms, 15 k-points): from 15 s (bands at 36 k-points) to 24 s (bands at 30 k-points) on 16 vCPUs, summing to 58 s.", "Together these used 55 vCPU-minutes."]}}